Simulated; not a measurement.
{"formula": "C18H12N2O2Pt", "space_group": "P2_1/c", "property": "band gap", "method": {"name": "HSE06, without phonons or spin–orbit coupling, but for the values that name the coupling", "program": "dft", "known_error": ""}, "notes": ["The change that spin–orbit coupling makes to the gap is from HSE06 made self-consistent with it.", "Coordinates of k are in the reciprocal axes of the conventional cell."], "values": {"band_gap_eV": 2.26, "gap_type": "indirect", "valence_top_at": "zone-boundary point k = (0.5, 0.5, −0.5)", "conduction_bottom_at": "zone-boundary point k = (0.5, 0, 0)", "least_direct_gap_eV": 2.41, "least_direct_gap_at": "zone-boundary point k = (0, 0.5, 0)", "band_gap_with_spin_orbit_eV": 2.23, "least_direct_gap_with_spin_orbit_eV": 2.37}, "structure": {"cell": {"a": 11.287, "b": 4.601, "c": 14.837, "beta": 119.68}, "sites": [["N", "4e", 0.1156, 0.2176, 0.6101], ["H", "4e", 0.0365, 0.2351, 0.2077], ["H", "4e", 0.1945, 0.5963, 0.3358], ["H", "4e", 0.2935, 0.0972, 0.4009], ["H", "4e", 0.3669, 0.6525, 0.8029], ["H", "4e", 0.4583, 0.731, 0.518], ["H", "4e", 0.4648, 0.5854, 0.681], ["Pt", "2a", 0, 0, 0], ["C", "4e", 0.1117, 0.1515, 0.6956], ["C", "4e", 0.2014, 0.553, 0.2668], ["C", "4e", 0.2021, 0.1656, 0.4955], ["C", "4e", 0.2078, 0.0832, 0.5897], ["C", "4e", 0.2949, 0.0365, 0.4719], ["C", "4e", 0.2959, 0.6893, 0.2486], ["C", "4e", 0.3018, 0.6249, 0.1578], ["C", "4e", 0.3882, 0.6702, 0.0392], ["C", "4e", 0.3932, 0.7523, 0.1306], ["O", "4e", 0.1099, 0.1421, 0.9357]], "relaxed_in": "r²SCAN+rVV10", "starting_structure": "a measured one from the Crystallography Open Database"}, "ground_state": {"method": "r²SCAN+rVV10", "program": "dft", "energy_above_hull_meV_per_atom": 208, "band_gap_eV": 1.54, "band_gap_with_spin_orbit_eV": 1.5, "magnetic_order": "none"}, "run_times": {"this_property": ["HSE06 single point with band energies (70 atoms, 18 k-points, bands at 6 k-points): 65 s on 32 vCPUs (Intel Xeon).", "HSE06 single point with band energies (70 atoms, 8 k-points, bands at 1 k-point): 46 s on 16 vCPUs (Intel Xeon).", "HSE06+SOC single point with band energies (70 atoms, 8 k-points, bands at 1 k-point): 3.8 min on 32 vCPUs (Intel Xeon).", "Together these used 2.8 vCPU-hours."]}}